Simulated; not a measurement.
{"material": "amorphous Al₇₀Si₁₄Hf₉La₇ oxynitride with 16% N", "nominal_atomic_percent": {"Al": 28.05, "Hf": 3.61, "La": 2.81, "N": 9.59, "O": 50.34, "Si": 5.61}, "how_its_cells_were_made": "The learned potential PET-MAD-S 1.6 cooled 6 melts of about 102 atoms (starting temperature 3500 to 4000 K) at 77 to 88 K/ps, with its pressure corrected to DFT's, to 45% of their starting temperature, and then to 300 K in a few ps. VASP, in r²SCAN+rVV10 without spin, then relaxed each glass's atoms and volume at 0 K. Springs kept the hot anions from pairing. So fast a quench leaves more disorder than a real glass has, and the composition may really crystallise or unmix.", "cell": "Number 4 of 6. One cell's values scatter about the glass's.", "atoms_in_the_cell": {"Al": 29, "Hf": 4, "La": 3, "N": 10, "O": 53, "Si": 6}, "structure": {"method": "A learned potential's quench, last relaxed in r²SCAN+rVV10 by our DFT code.", "cubic_cell_side_angstrom": 10.766, "positions_angstrom": {"Al": [[0.92, 5.17, 6.94], [4.99, 1.59, 9.51], [8.09, 7.07, 2.2], [6.42, 2.76, 7.29], [2.37, 6.75, 9.15], [5.0, 5.68, 10.04], [3.06, 0.31, 0.55], [0.34, 2.18, 7.25], [2.76, 9.2, 6.16], [2.47, 1.74, 2.96], [7.63, 9.83, 2.49], [9.69, 6.23, 4.73], [10.74, 9.94, 7.17], [4.62, 1.0, 4.9], [3.2, 9.71, 9.04], [3.53, 3.19, 6.96], [3.39, 7.84, 0.91], [9.07, 3.75, 5.61], [3.88, 3.99, 4.11], [6.75, 5.78, 4.32], [0.61, 3.67, 0.7], [2.28, 9.86, 3.06], [5.55, 10.48, 7.13], [5.89, 1.38, 1.96], [10.01, 7.13, 7.77], [6.72, 4.34, 1.3], [7.57, 8.41, 5.58], [2.4, 7.01, 4.06], [8.81, 2.3, 2.56]], "Hf": [[9.27, 8.69, 10.24], [5.9, 8.96, 0.26], [0.61, 7.52, 1.6], [10.4, 0.05, 1.35]], "La": [[8.18, 0.62, 5.35], [8.9, 2.27, 9.61], [4.66, 6.21, 6.78]], "N": [[5.07, 4.34, 0.54], [9.86, 9.27, 5.64], [8.99, 6.55, 9.21], [7.26, 8.58, 9.6], [1.74, 0.47, 1.81], [3.7, 2.6, 8.76], [3.77, 9.46, 0.14], [9.49, 6.76, 0.98], [2.65, 8.05, 2.57], [4.5, 1.59, 0.61]], "O": [[8.11, 2.9, 6.87], [7.43, 9.59, 4.19], [6.51, 10.65, 1.31], [5.21, 3.95, 7.01], [10.05, 0.82, 7.18], [6.77, 8.21, 1.93], [4.21, 10.21, 5.99], [2.31, 0.45, 9.66], [6.29, 7.2, 5.25], [6.22, 6.19, 8.76], [8.68, 7.33, 3.84], [8.2, 5.2, 5.2], [4.81, 10.65, 8.73], [3.37, 0.41, 3.7], [1.65, 9.55, 4.76], [10.15, 2.39, 1.29], [0.78, 4.96, 1.94], [8.92, 2.66, 4.25], [2.03, 1.85, 7.09], [10.5, 6.35, 6.28], [10.58, 3.74, 6.7], [2.02, 6.97, 0.14], [8.91, 9.27, 1.4], [2.54, 4.65, 6.61], [0.43, 9.05, 0.37], [5.18, 5.02, 4.4], [2.28, 3.23, 0.45], [3.3, 8.09, 8.37], [3.0, 7.52, 5.6], [9.48, 0.19, 10.31], [3.62, 5.58, 9.02], [4.9, 7.12, 0.33], [8.15, 7.43, 7.1], [10.36, 4.44, 10.28], [7.9, 4.62, 0.02], [1.75, 9.86, 7.44], [7.18, 5.53, 2.55], [5.89, 1.25, 3.69], [0.9, 6.29, 8.34], [7.0, 9.69, 6.73], [8.86, 0.55, 2.71], [3.76, 2.6, 5.2], [0.53, 7.25, 4.01], [0.66, 2.37, 9.04], [10.21, 8.8, 8.41], [7.22, 2.67, 1.76], [3.72, 3.06, 2.57], [10.5, 4.74, 4.3], [0.19, 9.35, 2.86], [5.84, 1.32, 6.39], [6.59, 2.1, 8.97], [1.27, 2.82, 3.57], [2.44, 5.19, 3.9]], "Si": [[3.87, 3.22, 0.86], [9.21, 5.57, 10.55], [0.14, 8.88, 4.44], [2.22, 1.86, 8.79], [7.5, 7.19, 8.61], [1.03, 4.39, 3.44]]}}, "density": {"method": "The volume that VASP's r²SCAN+rVV10 gave after the learned potential's quench.", "known_error": "It was 4% from the measured density (root mean square) in 45 oxide glasses and dense films.", "g_per_cm3": 4.09}, "thermal_conductivity": {"method": "Calculated by the harmonic theory of Allen and Feldman, in r²SCAN+rVV10 without spin, by our plane-wave PAW DFT code. That relaxed the cell's atoms again at its volume, to 0.003 eV/Å, and found its force constants by perturbation theory, at 500 eV and Γ. They were interpolated to 4×4×4 wavevectors, with the long-ranged forces of the Born charges. A mode's diffusivity sums its couplings to the others by the heat flux, and we gave that sum's delta function a Gaussian's standard deviation of 1.4 meV, which is four spacings of the lower half of the modes. The modes have Bose–Einstein statistics, and the structure is frozen at every temperature. Anharmonicity, the long free paths of sound waves, any electrons' heat and a film's interfaces are left out.", "known_error": "It usually reads low, and it failed its check on films. For about 55 bulk oxide glasses at room temperature, it gave a median 0.8 of the measured value, and 0.65 to 1.1 for eight in ten. About a quarter of those were measured as diffusivities, which we multiplied by our own heat capacities. For 19 oxide and nitride films the median was 0.8 too, but that range was 0.5 to 1.6, and it predicted the changes between one laboratory's films no better than assuming none. In–Zn and In–Ga–Zn oxides read 0.45 to 0.75, and no oxide of Hf or Zr could be checked. Other temperatures are nearly unchecked, and the cold values can be much lower still, as Si₃N₄'s was at 100 K.", "at_300_k_w_per_m_k": 1.07, "along_x_y_and_z_at_300_k_w_per_m_k": [1.09, 1.11, 1.03], "by_temperature_w_per_m_k": {"100 K": 0.427, "150 K": 0.663, "200 K": 0.843, "250 K": 0.976, "300 K": 1.07, "400 K": 1.2, "500 K": 1.28, "600 K": 1.32}}, "dielectric_response": {"method": "Perturbation theory in r²SCAN+rVV10 by our DFT code, on a shifted 2×2×2 mesh, with the ions' part from the harmonic modes at Γ. One soft mode can dominate that part in a cell.", "known_error": "These weren't themselves checked against measurements. In 356 oxide cells both constants were a median 2% above those of a method in VASP, whose static constant erred by about 25% against measured oxides. That one was 1.6 to 1.8 times too high for five of nine films with much La or Zr, and only 0.4 to 0.6 of the four highest measured constants, those of Nb₂O₅, SrTa₂O₆, LaLuO₃ and a bismuth borate.", "electronic_dielectric_constant": 3.24, "static_dielectric_constant": 10.3, "mean_born_charges_e": {"Al": 2.75, "Hf": 4.26, "La": 4.04, "N": -2.29, "O": -1.97, "Si": 3.08}}, "run_times": ["r²SCAN+rVV10 relaxation, perturbation theory with a field and Allen–Feldman sums in our DFT code (105 atoms): 516 s on 16 vCPUs (AMD EPYC)."]}